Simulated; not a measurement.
{"formula": "LiCdRuF6", "space_group": "P-31c", "property": "Bader charges", "method": {"name": "r²SCAN, with Bader's analysis of the density", "program": "our DFT code", "known_error": "In our tests on over 100 crystals, our DFT code's and VASP's mean charges of an element differed by 0.01 e in the median, and by about 0.3 e at most, in perchlorates, where our DFT code's match a calculation with all the electrons."}, "notes": ["A Bader charge is not an oxidation state: in a salt it's usually smaller, and in an alloy it also counts how the atoms share the space.", "Our own script averages the atoms' charges, and gives any maximum of the density on a bond between two like atoms of a non-metal or metalloid to those atoms.", "The remaining notes are on the crystal's structure and ground state.", "r²SCAN can choose the wrong magnetic order, or give one to a crystal that really has none."], "caution": "The crystal's structure or ground state is in some doubt; see the notes after the results.", "values": {"mean_charges_e": {"Li": 0.92, "Cd": 1.55, "Ru": 1.81, "F": -0.71}, "mean_basin_volumes_Å3": {"Li": 2.9, "Cd": 14.4, "Ru": 12.2, "F": 13.7}}, "structure": {"cell": {"a": 5.193, "c": 9.572}, "sites": [["Li", "2c", "1/3", "2/3", 0.25], ["Cd", "2b", 0, 0, 0], ["Ru", "2d", "2/3", "1/3", 0.25], ["F", "12i", 0.0021, 0.3506, 0.6367]], "relaxed_in": "r²SCAN", "starting_structure": "a calculated one from the Alexandria database"}, "ground_state": {"method": "r²SCAN", "program": "our DFT code", "energy_above_hull_meV_per_atom": 30, "magnetic_order": "ferromagnetic", "kind_of_order_is_decided_in_this_method": false}, "notes_on_the_results": {"notes": ["The remaining notes are on the crystal's structure and ground state.", "The magnetic order is undecided, since the lowest states are too close to rank with confidence.", "Without a U, the gap in r²SCAN of a compound with moments on an open d shell can be several times too narrow.", "The ground state leaves out spin–orbit coupling, which is strong on Ru, and can change or remove the moments, and with them the order and any gap."]}, "run_times": {"this_property": ["Our DFT code, r²SCAN single point with Bader charges (18 atoms, 196 k-points, spin-polarised): 27 s on 16 vCPUs (Intel Xeon)."]}}